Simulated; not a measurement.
{"material": "amorphous SiO₂/largely crystalline HfO₂ with an oxide layer of 50% Ge and 50% Mo", "family": "dipole layers between amorphous silica and largely crystalline hafnia", "design": {"dopant": "Mo", "codopant": "Ge", "share": 50}, "added_cations_1e14_per_cm2": {"Ge": 3.63, "Mo": 3.63}, "method": "Learned potentials made this structure. NEP89 quenched the two films, and PET-MAD relaxed them, and then, with every mass set to 25 u, melted the middle of the stack at 5000 K, held it at 3200 K for 4.5 ps, cooled it to 1400 K in 9 ps and then to 100 K, and relaxed it. r²SCAN at 500 eV (PAW, Γ point, dipole correction) then relaxed it for up to 12 steps, towards 0.12 eV/Å. Atoms tagged 0 stayed where the potentials put them, and those tagged 2 moved as one body. The undoped stacks' and crystalline oxides' values were calculated beforehand in the DFT code, with the same PAW files. A threshold shift is the vacuum step of a blank, which is the same stack with a layer of HfO₂, less this stack's.", "check_against_measurements": "This method missed its check: for six elements, differences between mean shifts were 0.32 V off, where 0.25 was allowed and predicting no change gives 0.44. That supports a large change's direction, and not its size. The other quantities are unchecked. No measured shift was compared for Ge. No measured shift was compared for Mo.", "limits": "There is no silicon channel, gate metal or fixed charge, and the layer was put at the interface by hand. The potentials have no explicit long-range electrostatics. PET-MAD's energies favour large dipoles more than r²SCAN's do, so it probably exaggerates differences between layers. The slab's free faces can set its gap. The melt's height is fixed by an assumed volume for each oxide, which the added thickness mostly repeats.", "note": "This is one small glass. Its step scatters from glass to glass by 0.6 to 1.2 V, depending on the layer, so only the mean of many is a prediction. A state's shares are as the DFT code divides it among the atoms, and another division would give other shares.", "zero_of_the_shifts": "The blank only adds HfO₂ to HfO₂, which should shift nothing, yet its vacuum step lies 0.26 ± 0.05 V from that of the stack with no layer, for an unknown cause. So the zero of these shifts is unsure by about that much, and those from the blank were mostly more negative than the measured ones.", "threshold_shift_of_all_cells_V": {"mean": -0.362, "standard_error": 0.067, "cells": 127, "mean_from_the_stack_with_no_layer": -0.097}, "r2SCAN": {"vacuum_step_hafnia_less_silica_eV": -0.921, "slab_gap_eV": 1.805, "highest_filled_state_shares": {"O": 0.95, "Si": 0.0, "Hf": 0.04, "Ge": 0.0, "Mo": 0.0}, "lowest_empty_state_shares": {"O": 0.37, "Si": 0.0, "Hf": 0.03, "Ge": 0.03, "Mo": 0.57}, "threshold_shift_V": -0.105, "largest_force_left_eV_per_angstrom": 0.071, "dopants": {"Ge": {"effective_coordination_number": 3.95, "oxygen_bond_angstrom": 1.757, "share_of_its_oxygens_on_Si": 0.19, "share_of_its_oxygens_on_Hf": 0.5}, "Mo": {"effective_coordination_number": 4.45, "oxygen_bond_angstrom": 1.817, "share_of_its_oxygens_on_Si": 0.11, "share_of_its_oxygens_on_Hf": 0.53}}, "Si_O_Si_bridges": 44, "oxygens_on_one_Si": 8, "O_O_bonds": 0}, "structure_from_the_learned_potentials": {"cell_angstrom": [10.5, 10.5, 30.0], "elements": "O Si O Si O O O O O O Si O Si O O O O Si O Si O O O Si O O Si O O O O Si Si Si O O Si O Si O O O O O O O Si Si Si O Si O Si Si O Si O O O O Si O Si Si O O O O O O Si O O Hf O O O O O O O Hf O O Hf O O Hf Hf Hf Hf O O O O O Hf O O O O O Hf O Hf Hf Hf O Hf O Hf Hf O O O Hf O Hf Hf O O O O Hf O O O O O O Hf O O Hf O O Hf O O Hf Hf O O O O O O O O O O O Ge O Mo O O O O O Mo Ge O O O O Ge Mo O Ge O Mo", "tags": "1000110001011011010110111001100111110001110011100010011110000100000001001121121222111222111222112121122121211221121121122122122221122211211222111111111111111111111111111111", "positions_angstrom": [[1.979, 6.275, 10.568], [8.499, 0.38, 6.357], [6.005, 5.307, 7.949], [9.253, 5.872, 6.892], [7.089, 1.829, 12.046], [7.448, 5.729, 9.91], [2.183, 1.842, 8.138], [8.112, 10.235, 7.8], [0.698, 2.908, 6.217], [6.202, 8.932, 9.218], [9.8, 2.844, 7.064], [9.985, 5.856, 10.339], [0.999, 2.393, 9.145], [5.594, 0.103, 7.331], [0.162, 3.948, 18.173], [9.011, 0.083, 11.275], [1.512, 9.627, 7.806], [6.661, 8.372, 10.673], [10.091, 1.973, 8.401], [8.746, 6.642, 9.718], [4.943, 4.736, 10.061], [7.318, 10.379, 5.345], [6.857, 0.803, 9.788], [6.146, 5.549, 10.865], [6.614, 9.602, 11.748], [7.854, 5.862, 6.06], [1.434, 7.113, 6.043], [0.793, 10.256, 12.604], [2.837, 8.504, 9.766], [1.994, 0.681, 5.777], [9.397, 4.352, 7.431], [10.069, 9.476, 11.862], [0.08, 2.836, 11.798], [0.899, 5.095, 10.427], [0.094, 2.288, 13.299], [2.487, 8.016, 12.433], [5.011, 2.874, 6.142], [5.503, 6.865, 5.842], [4.252, 7.87, 5.85], [5.786, 7.096, 11.249], [0.416, 8.526, 10.819], [0.838, 1.88, 10.674], [9.069, 6.907, 8.155], [4.816, 9.271, 5.134], [8.256, 7.989, 10.486], [6.705, 4.507, 12.008], [7.462, 3.232, 11.277], [2.5, 8.381, 8.198], [2.096, 2.129, 6.533], [8.59, 2.023, 6.334], [1.892, 7.853, 10.898], [5.71, 4.23, 5.561], [5.738, 3.947, 8.825], [0.858, 3.384, 16.717], [0.556, 4.688, 15.837], [7.417, 0.444, 11.275], [0.947, 4.2, 11.766], [1.685, 7.072, 7.662], [0.053, 6.23, 5.924], [9.991, 10.393, 6.051], [1.025, 9.971, 6.276], [6.943, 3.272, 9.724], [6.66, 10.376, 8.512], [6.28, 5.552, 6.348], [3.852, 8.416, 7.316], [5.303, 1.534, 5.26], [3.381, 3.003, 6.108], [5.571, 2.79, 7.687], [1.128, 8.597, 5.448], [1.163, 4.039, 9.208], [5.718, 0.02, 5.707], [2.946, 6.941, 5.357], [10.272, 4.685, 20.526], [9.083, 8.731, 14.9], [6.336, 9.247, 23.046], [2.504, 5.405, 19.313], [9.092, 6.162, 18.814], [6.334, 4.0, 23.048], [8.243, 0.168, 21.155], [8.087, 3.674, 24.859], [8.086, 8.925, 24.86], [4.584, 5.114, 23.341], [4.974, 0.795, 16.462], [3.375, 0.711, 18.836], [8.483, 4.273, 19.459], [9.835, 9.248, 23.043], [1.093, 1.232, 24.806], [8.085, 10.363, 23.333], [2.91, 0.835, 16.687], [3.07, 1.432, 20.691], [9.843, 5.907, 16.907], [9.838, 1.273, 22.852], [4.587, 1.232, 24.806], [2.832, 4.001, 23.048], [8.812, 6.933, 15.636], [0.978, 0.201, 21.126], [4.586, 10.362, 23.334], [2.623, 8.529, 19.642], [1.083, 3.672, 24.866], [9.937, 0.122, 15.02], [4.948, 7.763, 19.96], [6.335, 6.524, 22.857], [2.835, 7.778, 24.438], [7.937, 5.152, 21.155], [2.834, 2.525, 24.433], [6.327, 1.534, 17.69], [9.836, 2.527, 24.434], [4.605, 5.552, 21.293], [1.28, 8.788, 18.204], [1.081, 8.925, 24.86], [1.085, 5.112, 23.341], [9.68, 6.923, 20.674], [5.894, 4.72, 15.393], [2.838, 1.278, 22.846], [1.013, 0.173, 17.382], [3.047, 6.768, 20.674], [4.581, 3.672, 24.862], [6.354, 6.605, 20.778], [4.394, 9.375, 18.853], [9.838, 3.997, 23.047], [8.078, 1.235, 24.804], [1.119, 6.836, 21.104], [1.091, 6.484, 24.81], [1.084, 10.364, 23.333], [6.516, 5.394, 19.038], [2.84, 6.528, 22.854], [2.834, 9.252, 23.051], [9.835, 6.524, 22.856], [8.087, 6.484, 24.812], [7.237, 9.671, 14.837], [6.279, 1.252, 20.78], [6.333, 1.274, 22.848], [4.586, 8.922, 24.86], [6.336, 7.776, 24.438], [4.618, 10.442, 21.164], [9.573, 0.895, 18.913], [9.836, 7.78, 24.435], [7.957, 4.412, 17.215], [6.118, 0.14, 19.046], [6.333, 2.527, 24.431], [8.087, 5.114, 23.339], [4.585, 6.481, 24.816], [1.782, 2.823, 20.252], [7.911, 7.801, 20.952], [5.284, 3.312, 17.672], [3.201, 6.16, 14.703], [4.214, 9.634, 14.59], [0.782, 7.11, 17.425], [0.649, 6.168, 13.398], [3.067, 9.252, 17.237], [7.953, 1.242, 16.694], [10.325, 2.202, 16.316], [0.696, 0.806, 13.992], [9.32, 8.574, 12.974], [5.614, 9.158, 15.424], [4.753, 2.474, 20.673], [2.311, 2.786, 16.979], [10.197, 8.82, 19.711], [4.9, 6.185, 17.119], [9.313, 9.365, 17.006], [6.152, 4.783, 17.335], [4.827, 6.112, 15.323], [5.623, 8.797, 17.171], [0.917, 8.307, 14.942], [5.741, 7.44, 14.685], [2.167, 0.94, 14.85], [1.227, 4.292, 19.613], [1.826, 7.194, 13.952], [9.082, 3.246, 11.308], [9.862, 10.421, 20.469], [7.327, 2.552, 19.422], [9.651, 0.622, 17.102]]}, "structure_after_r2SCAN": {"cell_angstrom": [10.5, 10.5, 30.0], "elements": "O Si O Si O O O O O O Si O Si O O O O Si O Si O O O Si O O Si O O O O Si Si Si O O Si O Si O O O O O O O Si Si Si O Si O Si Si O Si O O O O Si O Si Si O O O O O O Si O O Hf O O O O O O O Hf O O Hf O O Hf Hf Hf Hf O O O O O Hf O O O O O Hf O Hf Hf Hf O Hf O Hf Hf O O O Hf O Hf Hf O O O O Hf O O O O O O Hf O O Hf O O Hf O O Hf Hf O O O O O O O O O O O Ge O Mo O O O O O Mo Ge O O O O Ge Mo O Ge O Mo", "tags": "1000110001011011010110111001100111110001110011100010011110000100000001001121121222111222111222112121122121211221121121122122122221122211211222111111111111111111111111111111", "positions_angstrom": [[1.969, 6.278, 10.634], [8.499, 0.38, 6.357], [6.005, 5.307, 7.949], [9.253, 5.872, 6.892], [7.069, 1.818, 12.054], [7.454, 5.716, 9.909], [2.183, 1.842, 8.138], [8.112, 10.235, 7.8], [0.698, 2.908, 6.217], [6.202, 8.933, 9.219], [9.8, 2.844, 7.064], [9.988, 5.87, 10.342], [0.998, 2.394, 9.16], [5.594, 0.103, 7.331], [0.215, 3.958, 18.392], [9.022, 0.078, 11.352], [1.512, 9.627, 7.806], [6.662, 8.372, 10.676], [10.091, 1.973, 8.401], [8.743, 6.643, 9.719], [4.944, 4.737, 10.055], [7.318, 10.379, 5.345], [6.898, 0.79, 9.792], [6.149, 5.546, 10.865], [6.612, 9.598, 11.751], [7.854, 5.862, 6.06], [1.434, 7.113, 6.043], [0.783, 10.279, 12.75], [2.805, 8.494, 9.777], [1.994, 0.681, 5.777], [9.397, 4.352, 7.431], [10.074, 9.492, 11.991], [0.061, 2.829, 11.826], [0.89, 5.098, 10.467], [0.061, 2.291, 13.332], [2.532, 8.032, 12.481], [5.011, 2.874, 6.142], [5.503, 6.865, 5.842], [4.252, 7.87, 5.85], [5.792, 7.092, 11.243], [0.428, 8.545, 10.95], [0.831, 1.886, 10.693], [9.069, 6.907, 8.155], [4.816, 9.271, 5.134], [8.256, 7.984, 10.495], [6.702, 4.502, 12.006], [7.448, 3.218, 11.285], [2.5, 8.381, 8.198], [2.096, 2.129, 6.533], [8.59, 2.023, 6.334], [1.902, 7.86, 10.961], [5.71, 4.23, 5.561], [5.738, 3.947, 8.825], [0.897, 3.39, 16.934], [0.613, 4.7, 16.055], [7.427, 0.434, 11.292], [0.906, 4.208, 11.808], [1.685, 7.072, 7.662], [0.053, 6.23, 5.924], [9.991, 10.393, 6.051], [1.025, 9.971, 6.276], [6.93, 3.261, 9.73], [6.66, 10.376, 8.512], [6.28, 5.552, 6.348], [3.852, 8.416, 7.316], [5.303, 1.534, 5.26], [3.381, 3.003, 6.108], [5.571, 2.79, 7.687], [1.128, 8.597, 5.448], [1.172, 4.039, 9.246], [5.718, 0.02, 5.707], [2.946, 6.941, 5.357], [10.324, 4.716, 20.745], [9.073, 8.787, 15.04], [6.395, 9.283, 23.28], [2.549, 5.423, 19.552], [9.166, 6.194, 19.008], [6.393, 4.036, 23.281], [8.312, 0.217, 21.363], [8.146, 3.71, 25.092], [8.145, 8.962, 25.092], [4.643, 5.151, 23.574], [5.058, 0.854, 16.668], [3.388, 0.706, 19.034], [8.547, 4.33, 19.671], [9.894, 9.284, 23.276], [1.152, 1.268, 25.039], [8.144, 10.399, 23.566], [2.932, 0.821, 16.819], [3.106, 1.428, 20.899], [9.912, 5.958, 17.084], [9.897, 1.31, 23.085], [4.646, 1.268, 25.039], [2.892, 4.037, 23.282], [8.896, 6.994, 15.803], [1.032, 0.22, 21.346], [4.646, 10.398, 23.567], [2.696, 8.533, 19.83], [1.142, 3.708, 25.099], [9.927, 0.181, 15.169], [5.024, 7.836, 20.227], [6.394, 6.56, 23.09], [2.894, 7.814, 24.671], [7.998, 5.184, 21.37], [2.894, 2.561, 24.666], [6.386, 1.653, 17.951], [9.895, 2.564, 24.667], [4.671, 5.596, 21.521], [1.362, 8.811, 18.404], [1.14, 8.961, 25.093], [1.144, 5.149, 23.574], [9.744, 6.954, 20.896], [5.885, 5.007, 15.644], [2.897, 1.314, 23.079], [1.063, 0.155, 17.519], [3.108, 6.798, 20.898], [4.64, 3.708, 25.095], [6.412, 6.653, 21.017], [4.472, 9.403, 19.062], [9.898, 4.033, 23.28], [8.137, 1.271, 25.036], [1.183, 6.879, 21.331], [1.15, 6.521, 25.043], [1.143, 10.4, 23.566], [6.568, 5.461, 19.253], [2.899, 6.564, 23.087], [2.893, 9.289, 23.284], [9.894, 6.56, 23.089], [8.146, 6.52, 25.045], [7.257, 9.819, 14.988], [6.309, 1.3, 21.019], [6.393, 1.311, 23.08], [4.646, 8.958, 25.092], [6.395, 7.812, 24.671], [4.674, 10.486, 21.396], [9.677, 0.923, 19.105], [9.895, 7.816, 24.668], [8.008, 4.501, 17.38], [6.134, 0.236, 19.265], [6.392, 2.563, 24.664], [8.146, 5.15, 23.572], [4.645, 6.518, 25.049], [1.823, 2.835, 20.486], [7.99, 7.828, 21.201], [5.338, 3.411, 17.812], [3.231, 6.405, 15.021], [4.189, 9.832, 14.833], [0.847, 7.17, 17.571], [0.803, 6.159, 13.582], [3.15, 9.265, 17.417], [7.991, 1.301, 16.956], [10.351, 2.23, 16.504], [0.672, 0.859, 14.12], [9.299, 8.61, 13.102], [5.633, 9.494, 15.695], [4.78, 2.498, 20.862], [2.34, 2.756, 17.19], [10.262, 8.849, 19.903], [4.962, 6.365, 17.467], [9.302, 9.406, 17.152], [6.226, 4.896, 17.532], [4.837, 6.429, 15.7], [5.752, 8.949, 17.405], [0.912, 8.401, 15.01], [5.734, 7.714, 15.002], [2.121, 1.022, 15.009], [1.279, 4.301, 19.836], [1.895, 7.305, 14.075], [9.067, 3.226, 11.311], [9.921, 10.45, 20.666], [7.376, 2.609, 19.64], [9.688, 0.643, 17.288]]}, "run_times": ["melt and quench of 2 cells with the learned potential PET-MAD, 64 runs (172 atoms): 2,213 to 8,244 s each on 4 vCPUs (AMD EPYC, Intel Xeon).", "r²SCAN relaxation, 128 runs (172 atoms): 115 to 1,035 s each on 16 vCPUs (AMD EPYC, Intel Xeon).", "HSE06 single point, 4 runs (172 atoms): 483 to 725 s each on 16 vCPUs (AMD EPYC, Intel Xeon)."]}